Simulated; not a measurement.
{"formula": "Ba5Fe4S11", "space_group": "Pmn2_1", "property": "a calculation that gave no result", "of": {"calculation": "a slab", "settings": {"faces": 3, "most_electrons": 3000, "hybrid_electrons": 1650, "states": true, "thickness": 12, "hybrid": true}, "face": "(0 0 1)", "cut": "1 of 2"}, "method": {"name": "a slab, for the crystal as relaxed in r²SCAN+rVV10", "program": "dft"}, "notes": ["The remaining notes are on the crystal's structure and ground state.", "Without a U, the gap in r²SCAN+rVV10 of a compound with moments on an open d shell can be several times too narrow.", "r²SCAN+rVV10 can choose the wrong magnetic order, or give one to a crystal that really has none."], "caution": "The crystal's structure or ground state is in some doubt; see the notes after the results.", "structure": {"cell": {"a": 16.023, "b": 7.24, "c": 8.852}, "sites": [["Ba", "2a", 0, 0.0283, 0], ["Ba", "4b", 0.1729, 0.5253, 0.241], ["Ba", "4b", 0.196, 0.9792, 0.6231], ["Fe", "2a", 0, 0.0448, 0.3853], ["Fe", "2a", 0, 0.385, 0.546], ["Fe", "4b", 0.117, 0.523, 0.8508], ["S", "2a", 0, 0.0892, 0.6383], ["S", "2a", 0, 0.3389, 0.2976], ["S", "2a", 0, 0.5817, 0.9752], ["S", "4b", 0.1174, 0.9345, 0.2904], ["S", "4b", 0.1184, 0.5402, 0.5957], ["S", "4b", 0.1726, 0.2555, 0.9292], ["S", "4b", 0.2023, 0.7473, 0.9232]], "relaxed_in": "r²SCAN+rVV10", "starting_structure": "a measured one from the Crystallography Open Database"}, "ground_state": {"method": "r²SCAN+rVV10", "program": "dft", "energy_above_hull_meV_per_atom": 0, "magnetic_order": "antiferromagnetic"}, "notes_on_the_results": {"notes": ["The slab of (0 0 1) gave no values. A run needed more time or memory than it was given.", "The remaining notes are on the crystal's structure and ground state.", "A non-collinear magnetic order, of which none was calculated, is likely to be lower.", "In its magnetic order, a distortion shifts atoms by up to 0.03 Å, which is averaged out in the structure that is given."]}, "run_times": {"this_calculation": ["The learned potential PET-OMat, first guess at the structure, which DFT may not use (80 atoms): 20 s on 4 vCPUs (AMD EPYC).", "The learned potential PET-OMat, screening and relaxations of candidate slabs, 6 runs: from 9 s (at most 96 atoms) to 13 min (at most 200 atoms, 8 faces) on 16 vCPUs, summing to 24 min.", "r²SCAN+rVV10 relaxation in a fixed cell, 2 runs (80 atoms, 4 k-points, spin-polarised, cell with vacuum): 1.7 min (7 steps) and 1.7 min (6 steps) on 16 vCPUs (AMD EPYC).", "r²SCAN+rVV10 relaxation in a fixed cell, 3 runs (160 atoms, spin-polarised, cell with vacuum): from 3.6 min (6 k-points, 5 steps) to 4.4 min (6 k-points, 7 steps) on 32 vCPUs (AMD EPYC), summing to 12 min.", "r²SCAN+rVV10 single point, 11 runs (spin-polarised): from 59 s (80 atoms, 4 k-points, cell with vacuum) to 7.6 min (160 atoms, 4 k-points, cell with vacuum) on 16 vCPUs (AMD EPYC), summing to 31 min.", "r²SCAN+rVV10 single point, 3 runs (240 atoms, spin-polarised, cell with vacuum): from 6.3 min (3 k-points) to 10 min (4 k-points) on 32 vCPUs, summing to 24 min.", "r²SCAN+rVV10 single point with band energies, 3 runs (spin-polarised): from 63 s (80 atoms, 9 k-points, bands at 1 k-point) to 19 min (160 atoms, 8 k-points, bands at 14 k-points, cell with vacuum) on 16 vCPUs (AMD EPYC), summing to 39 min.", "HSE06 single point (80 atoms, 2 k-points, spin-polarised): 1.9 min on 32 vCPUs (AMD EPYC).", "HSE06 single point, 2 runs (80 atoms, 4 k-points, spin-polarised, cell with vacuum): 16 to 17 min each on 16 vCPUs (AMD EPYC).", "r²SCAN+rVV10 single point, out of memory, 3 runs (240 atoms, spin-polarised, cell with vacuum): from 22 s to 24 s (both of those: 16 k-points) on 16 vCPUs, summing to 68 s.", "Together these used 55 vCPU-hours."]}}